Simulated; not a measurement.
{"formula": "Ti5Ge3", "space_group": "I4/mcm", "property": "Bader charges", "method": {"name": "r²SCAN, with Bader's analysis of the density", "program": "our DFT code", "known_error": "In our tests on over 100 crystals, our DFT code's and VASP's mean charges of an element differed by 0.01 e in the median, and by about 0.3 e at most, in perchlorates, where our DFT code's match a calculation with all the electrons."}, "notes": ["Sites are numbered by element in the order of the structure's list, and are given only where an element's atoms differ by 0.05 e or more.", "A Bader charge is not an oxidation state: in a salt it's usually smaller, and in an alloy it also counts how the atoms share the space.", "Our own script averages the atoms' charges, and gives any maximum of the density on a bond between two like atoms of a non-metal or metalloid to those atoms.", "Electrons between the atoms, as in an electride, count as an atom's unless the density has a maximum there."], "caution": "The crystal's structure or ground state is in some doubt; see the notes after the results.", "structure": {"cell": {"a": 6.655, "c": 11.617}, "sites": [["Ti", "4c", 0, 0, 0], ["Ti", "16l", 0.1629, 0.6629, 0.1531], ["Ge", "4a", 0, 0, 0.25], ["Ge", "8h", 0.3638, 0.8638, 0]], "relaxed_in": "r²SCAN", "starting_structure": "a calculated one from the Alexandria database"}, "values": {"mean_charges_e": {"Ti": 1.03, "Ge": -1.71}, "charges_of_unlike_sites_e": {"Ti1": 1.13, "Ti2": 1.0, "Ge1": -1.9, "Ge2": -1.61}, "mean_basin_volumes_Å3": {"Ti": 12.3, "Ge": 22.3}, "electrons_outside_the_atoms_per_formula_unit": 0.02}, "ground_state": {"method": "r²SCAN", "program": "our DFT code", "energy_above_hull_meV_per_atom": 66, "magnetic_order": "antiferromagnetic"}, "notes_on_the_results": {"notes": ["The density has maxima away from the nuclei, whose 0.02 electrons per formula unit belong to no atom.", "The remaining notes are on the crystal's structure and ground state.", "The crystal lies 66 meV per atom above another structure of this formula, a measured one (COD 1539020) in space group P6_3/mcm.", "DFT often gives a metal weak moments that the real one lacks, so this one's may not be real."]}, "run_times": {"this_property": ["Our DFT code, r²SCAN single point with Bader charges (32 atoms, 216 k-points, spin-polarised): 79 s on 16 vCPUs (AMD EPYC)."]}}